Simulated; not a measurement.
{"step": "Ta(HI)NI2* → TaNI2* + HI*", "face": "ε-TaN(10-11)", "about": "Part of a network of reactions for the thermal atomic layer deposition of TaN on itself. The slab was cut from the crystal at rev-vdW-DF2's lattice (a = 5.210, c = 2.913 Å), and is 9.2 Å thick, with its lowest 58% of atoms held and N outermost. In rev-vdW-DF2 it had the lowest surface energy of 12 endings with the film's own formula, of 4 low-index faces that aren't polar, each in its smallest cell. In rev-vdW-DF2's tests of this slab with Cl, CO and an adatom, a finer k-mesh than the energies' moved an energy of adsorption by up to 0.02 eV (0.7%), a wider cell (where the site was the same) by 0.006 eV (0.3%), and more held layers by 0.03 eV (1.1%), where the percentages are of those energies' mean size. Vibrations are taken on a rigid slab, so by the reduced mass the stretch of a bond to one of its N, other than H's, can be a quarter or more too low. The film is taken to be this form of the crystal, though it may grow in another, or be amorphous.", "method": "Plane-wave PAW DFT in our DFT code. rev-vdW-DF2 made the structures and vibrations, from starts that learned potentials proposed, and r²SCAN+rVV10, optB88-vdW and RPBE are single points on those structures. optB88-vdW is close kin to rev-vdW-DF2, so their agreement shows little, and RPBE has no dispersion, so it binds large fragments too weakly. A star marks what is adsorbed. Each fragment is alone in its cell on a clean face, where a film that grows is crowded and rough. Energies are electronic, with no zero-point energy unless they say so. The slab is Ta48N48, with its lowest 56 atoms held, in a cell of 1.12 nm² by 27.5 Å, with a dipole correction. Its k-mesh is 2×2 shifted for structures and 3×3 shifted for energies, which are extrapolated from a Gaussian smearing of 0.2 eV. Each energy had a search for lower electronic states. rev-vdW-DF2's also tested for a magnet, and the other methods have spin only where it found one. Wavenumbers are with the slab held still, so by the reduced mass the stretch of a bond to one of its atoms is too low, by up to about half where that atom is much the lighter. Reactants and products are each at their lowest found, and apart, from runs that aren't among those timed here. Atoms count as bonded within 1.22 times the sum of their covalent radii plus 0.1 Å, and hollows of different stacking aren't told apart.", "search": "The learned potential PET-MAD began 18 scans and 40 guesses with the bonds half made, and refined the lowest, which it also tried at 24 other places. Another learned potential climbed from 32 copies of the lowest tops. DFT tried 3 of the lowest paths, and a lower one may exist. Moves between sites and conformers are taken to be faster than the step. One calculator jumped between all these structures, which is the likely cause of any warning on its trajectory's energy.", "known_errors": ["Against 15 barriers of small molecules on Ru, Rh, Ir and NiAl, derived from measurements (three are those of functionals that match molecular beams, one of them RPBE), the mean absolute error was 0.41 eV (46% of the mean size) in rev-vdW-DF2, 0.50 (55%) in r²SCAN+rVV10, 0.35 (39%) in optB88-vdW and 0.16 (18%) in RPBE. On average rev-vdW-DF2 put the 7 from the gas 0.56 eV (77%) too low, the 5 splittings on the surface 0.29 eV (31%) too low and the 3 recombinations 0.28 eV (22%) too high. In rev-vdW-DF2, 29 differences between them of over 0.2 eV (0.87 on average) were 58% off, and 86% had the right sign. So rev-vdW-DF2 missed our pass mark (0.2 eV and 25%, with differences under 50% off and 85% right in sign). RPBE met it. Trends between faces are barely tested. No measured case had a halogen, a precursor or a large ligand, or was on Mo or a silicide.", "In all 26 whole reactions that were checked against tabulated enthalpies (of metal halides, carbonyls and RuO₄), all four methods put the way from the gaseous precursor to the film too far uphill, by a mean 1.6 to 1.9 eV a molecule (47% to 57% of the mean size). Their spread doesn't show this error, and how it's shared among the steps is unknown.", "A random 162 steps were searched again on PET-MAD alone, about three times as hard and from another seed. In rev-vdW-DF2 its top was over 0.1 eV lower (about 14% of a typical barrier) in 24, and that much higher in 11. Only 10 of the lower ones were converged saddles that lead to the products, and those were at most 0.5 eV lower.", "As a test of the program alone, VASP made r²SCAN+rVV10 single points on the same structures for 1099 steps of smaller fragments without spin. Its barriers differed from our DFT code's by a mean 0.004 eV (0.6% of their mean size), and by at most 0.03."], "outcome": "The top is a saddle that was converged on DFT's forces, with a negative curvature along its mode. DFT relaxations from its two sides gave the structures before and after it. Those could stop at 0.05 eV/Å, so either may be a shelf and no true minimum. The saddle's mode hardly changes the reacting Ta–I distance, so it's mainly another motion, such as a turn, a slide or an approach to the slab.", "top_above_the_reactants_eV": {"rev-vdW-DF2": 0.23, "r²SCAN+rVV10": 0.35, "optB88-vdW": 0.33, "RPBE": 0.62, "range": "0.39 eV, 102% of their mean size (0.12 eV without RPBE)"}, "reaction_energy_eV": {"rev-vdW-DF2": -0.62, "r²SCAN+rVV10": -0.69, "optB88-vdW": -0.63, "RPBE": -0.55, "range": "0.14 eV, 22% of their mean size (0.07 eV without RPBE)", "signs": "agree"}, "rates": {"about": "By transition-state theory, at kT/h over the highest in free energy of the top and the two sides, with no tunnelling, diffusion or count of equivalent paths. Where two fragments meet, a constant is per site, and is to be multiplied by both coverages. The adsorbate's atoms vibrate harmonically on a rigid slab, with imaginary modes and those under 50 cm⁻¹ raised to that, which understates the entropy of what is loosely bound.", "°C": [200, 300, 400], "forward": {"rev-vdW-DF2_zero_point_change_to_the_top_eV": -0.01, "rev-vdW-DF2_prefactor_over_the_top_at_300_°C_per_s": "2.7e+12", "log10_rate_constant_per_s": {"rev-vdW-DF2": [10.1, 10.5, 10.8], "r²SCAN+rVV10": [8.7, 9.4, 9.8], "optB88-vdW": [9.0, 9.6, 10.0], "RPBE": [5.8, 7.0, 7.8], "range": [4.3, 3.5, 3.0], "range_without_RPBE": [1.4, 1.1, 1.0]}}, "backward": {"rev-vdW-DF2_zero_point_change_to_the_top_eV": 0.01, "rev-vdW-DF2_prefactor_over_the_top_at_300_°C_per_s": "3.0e+12", "log10_rate_constant_per_s": {"rev-vdW-DF2": [3.3, 5.0, 6.1], "r²SCAN+rVV10": [1.2, 3.2, 4.6], "optB88-vdW": [2.2, 4.0, 5.3], "RPBE": [-0.1, 2.1, 3.7], "range": [3.4, 2.9, 2.4], "range_without_RPBE": [2.1, 1.8, 1.5]}}}, "in_rev-vdW-DF2": {"apart": {"Ta(HI)NI2*": "Ta to 1 N and 2 Ta; I to 1 Ta (×2); N to 2 Ta", "TaNI2*": "Ta to 1 N and 4 Ta; I to 1 Ta; N to 2 Ta", "HI*": "I to 2 Ta"}, "along_the_path": {"before": {"eV_against_the_top_on_the_structures_mesh": -0.18, "parting_Ta1–I2_Å": 2.96, "bonded": "Ta to 2 N and 4 Ta; I to 2 Ta (×2); N to 2 Ta"}, "top": {"eV_against_the_top_on_the_structures_mesh": 0.0, "parting_Ta1–I2_Å": 3.23, "bonded": "Ta to 2 N and 4 Ta; I to 1 Ta; I to 2 Ta; N to 2 Ta"}, "after": {"eV_against_the_top_on_the_structures_mesh": -2.27, "parting_Ta1–I2_Å": 5.47, "bonded": "Ta to 2 N and 4 Ta; I to 2 Ta (×2); H to 1 N; I to 1 Ta; N to 2 Ta"}}, "at_the_top": {"bonds_to_the_slab_Å": {"Ta1–N(s)": [2.07, 2.08], "Ta1–Ta(s)": [2.67, 3.25, 3.25, 3.39], "I4–Ta(s)": [3.05], "I5–Ta(s)": [2.97, 3.17], "N6–Ta(s)": [2.05, 2.16]}, "own_bonds_Å": {"Ta1–I2": 3.23, "I2–H3": 1.66, "Ta1–I4": 2.83, "Ta1–I5": 2.99, "Ta1–N6": 1.95}, "bader_charge_e": -0.69, "bader_charges_e": {"Ta1": 1.8, "I2": 0.07, "H3": -0.07, "I4": -0.51, "I5": -0.55, "N6": -1.43}, "work_function_eV": {"clean": 4.28, "with_it": 3.71}, "d_band_centre_of_the_bonded_atoms_when_clean_eV": 0.92, "largest_move_of_a_slab_atom_Å": 0.14, "wavenumbers_cm-1": "32i 29 33 51 54 66 72 96 103 121 150 196 214 320 350 470 681 2020", "structure_Å": "Ta1 0.00 0.00 1.03; I2 -1.96 -1.80 2.85; H3 -2.76 -1.47 4.27; I4 1.56 2.13 2.06; I5 2.19 -1.90 1.77; N6 -1.61 1.01 0.57; Ta(s) -1.33 -0.07 -1.29; Ta(s) 0.66 2.59 -0.82; Ta(s) 0.65 -2.74 -0.87; N(s) 0.78 0.52 -0.83; Ta(s) 2.87 -0.10 -0.49; N(s) -0.83 -1.67 0.13; Ta(s) -2.48 2.53 -0.48"}}, "notes": ["Past the top further bonds part, to give TaNI2* + H* + I*, so the path doesn't end at the equation's products, and any backward rate follows only from detailed balance."], "run_times": ["a search for a fragment's poses with the learned potential PET-MAD (102 atoms): 922 s on 16 vCPUs (AMD EPYC).", "a search for a step's saddles with the learned potential PET-MAD (102 atoms): 2,110 s on 16 vCPUs (AMD EPYC).", "rev-vdW-DF2 search for a saddle and its ends in our DFT code, with the learned potential PET-MAD choosing the steps, 2 runs (102 atoms): 1,398 to 5,227 s each on 16 vCPUs (AMD EPYC, Intel Xeon).", "rev-vdW-DF2 relaxation of a slab in our DFT code (96 atoms): 72 s on 16 vCPUs (AMD EPYC).", "rev-vdW-DF2 single point on a slab in our DFT code, with a search for lower electronic states, 3 runs (96 to 102 atoms): 88 to 2,273 s each on 16 vCPUs (AMD EPYC, Intel Xeon).", "r²SCAN+rVV10 single point on a slab in our DFT code, with a search for lower electronic states, 2 runs (96 to 102 atoms): 233 to 280 s each on 16 vCPUs (AMD EPYC).", "optB88-vdW single point on a slab in our DFT code, with a search for lower electronic states, 2 runs (96 to 102 atoms): 127 to 169 s each on 16 vCPUs (Intel Xeon).", "RPBE single point on a slab in our DFT code, with a search for lower electronic states, 2 runs (96 to 102 atoms): 103 to 173 s each on 16 vCPUs (Intel Xeon).", "searches for saddles and their ends with a learned potential, and not DFT (102 atoms): 33 s on one shared H100.", "rev-vdW-DF2 force constants of an adsorbate by finite differences in our DFT code (102 atoms): 1,509 s on 16 vCPUs (Intel Xeon)."]}